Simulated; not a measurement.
{"formula": "La4CoZn3", "space_group": "P4/mmm", "property": "magnetocrystalline anisotropy and orbital moments", "method": {"name": "r²SCAN with spin–orbit coupling, in the projected form, by second variation, summed by tetrahedra", "program": "dft", "known_error": "On 20 ferromagnetic metals in our tests, given their measured structures and orders, it had the measured easy direction for 16 and the anisotropy constant within a factor of two for 10, but another order can reverse its sign. r²SCAN has no unique form for spins that can tilt. On 60 random magnets with small cells, in the DFT code but with smearing, older PAW data and coarser k-meshes, the spin–orbit part in its multicollinear form, which we trust less, differed from the projected form's by a median of 21%, and had the other sign for 6. In the projected form, second variation came within 10% of self-consistent runs for 56 of the 58 of those that had both."}, "notes": ["The anisotropy is for 0 K, and includes the dipolar energy. We haven't tested the orbital moments against measurements.", "An element's sites are numbered as they come in the structure.", "The remaining notes are on the crystal's structure and ground state.", "r²SCAN puts the magnetic metals Cr, Fe and Co too low in energy beside many of their compounds, so one that has been made can seem unstable, most of all where that element is among its competing phases.", "r²SCAN can give a metal moments that are too large, or that the real one lacks, and can choose the wrong order."], "values": {"anisotropy_constant_MJ_per_m3": -0.097, "anisotropy_energy_meV_per_magnetic_atom": -0.12, "easy_plane_at_right_angles_to": "c", "direction_is_clear_of_the_k_point_error": true, "orbital_moments_μB": {"spins along c": {"La1": -0.01, "La2": -0.008, "Co": 0.067}, "spins along a": {"La1": -0.012, "La2": -0.008, "Co": 0.066}}}, "structure": {"cell": {"a": 3.695, "c": 15.022}, "sites": [["La", "2g", 0, 0, 0.115], ["La", "2g", 0, 0, 0.3732], ["Co", "1c", 0.5, 0.5, 0], ["Zn", "1d", 0.5, 0.5, 0.5], ["Zn", "2h", 0.5, 0.5, 0.2455]], "relaxed_in": "r²SCAN", "starting_structure": "a calculated one from the Alexandria database"}, "ground_state": {"method": "r²SCAN", "program": "dft", "energy_above_hull_meV_per_atom": 34, "magnetic_order": "ferromagnetic"}, "notes_on_the_results": {"notes": ["Spin–orbit coupling is added to the collinear state by second variation. In r²SCAN the spin moments within atomic spheres are La1 −0.16, La2 −0.11, Co 1.64 μB.", "The spins lie in the plane at right angles to c. Along c they cost 0.124 meV per magnetic atom more, so K = −0.097 MJ/m³, to within about 0.018 from the k-points and how they are summed.", "In meV per magnetic atom, the energy along a less that along c is made of −0.139 from spin–orbit coupling in second variation with smearing, +0.023 from removing the smearing and −0.008 from the dipolar fields between the atoms (without a sample's shape). Half the change in each element's spin–orbit energy is La −0.170, Co +0.019, Zn +0.022. That splits what two elements cause together equally between them, and would add up to the first part if second order were exact.", "Orbital moments are means over a site's atoms, projected on orthogonalised (Löwdin) atomic orbitals, in second variation, and positive where parallel to the atom's spin.", "The dipolar part is summed over the spin density of the run without spin–orbit coupling. It leaves out each atom's field on itself, taking an atom to be all the points that lie nearest to it.", "In its projected form, r²SCAN sees the spin density only along the direction that is being tested, so a tilt of the spins away from that direction has no exchange field.", "The finest k-mesh has 1,600 points. The directions' energies are summed on it by tetrahedra, which have no smearing but converge more slowly with the k-mesh. The density, the spin and orbital moments and the elements' shares have a Gaussian smearing of 0.1 eV. The PAW data and the cutoff, of 561 eV, are the defaults of the DFT code."]}, "run_times": {"this_property": ["r²SCAN single point (8 atoms, 200 k-points, spin-polarised): 2.4 min on 4 vCPUs (Intel Xeon).", "NumPy and SciPy, dipolar sum over the spin density: 12 s on 4 vCPUs (Intel Xeon).", "r²SCAN single point with force-theorem magnetic anisotropy, continued from the converged state (8 atoms, 200 k-points, 1,600-point k-mesh for the non-self-consistent bands, spin-polarised): 6.7 min on 4 vCPUs (Intel Xeon).", "Together these used 37 vCPU-minutes."]}}